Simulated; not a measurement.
{"formula": "Li2NiSnO4", "space_group": "I-4m2", "property": "refractive index and optical absorption", "method": {"name": "r²SCAN+U by independent particles, moved to HSE06's gap, without excitons, local fields, phonons or spin–orbit coupling", "program": "dft", "known_error": "We have no test on magnets, and in our tests on 54 other crystals with direct gaps over 1.2 eV, it missed the refractive index measured below the gap by 3% on average."}, "notes": ["In a magnet one shift for all transitions is crude, and those within an ion's own shell, which colour many such crystals, are missing.", "The onsets share the error of HSE06's gap. In our tests on 44 magnetic insulators of 3d metals, HSE06 missed the measured gap, mostly an edge of absorption, by 0.7 eV on average, and was usually too wide.", "The remaining notes are on the crystal's structure and ground state.", "In our tests on oxides of divalent Mn or Ni, the gap in r²SCAN with a U was mostly too narrow, by up to 1.8 eV.", "r²SCAN+U can choose the wrong magnetic order, or give one to a crystal that really has none."], "values": {"refractive_index_at_long_wavelengths": 1.94, "electronic_permittivity": 3.78, "refractive_index_at_589_nm": 1.99, "refractive_index_at_589_nm_by_polarisation": {"across c": 1.98, "along c": 1.99}, "birefringence_at_long_wavelengths": 0.011, "birefringence_at_589_nm": 0.007, "abbe_number": 31, "onset_of_direct_absorption_at_1_per_μm_eV": 4.15, "onset_above_band_gap_eV": 0.61, "onset_of_direct_absorption_at_10_per_μm_eV": 5.15, "direct_absorption_at_589_nm_per_μm": 0, "efficiency_of_an_ideal_solar_cell_0.5_μm_thick_by_direct_absorption_percent": 0.0}, "structure": {"cell": {"a": 4.183, "c": 8.715}, "sites": [["Li", "2a", 0, 0, 0], ["Li", "2c", 0, 0.5, 0.25], ["Ni", "2b", 0, 0, 0.5], ["Sn", "2d", 0, 0.5, 0.75], ["O", "4e", 0, 0, 0.2602], ["O", "4f", 0, 0.5, 0.5186]], "relaxed_in": "r²SCAN+U (U = 2.4 eV on Ni)", "starting_structure": "a calculated one from the Alexandria database"}, "ground_state": {"method": "r²SCAN+U", "program": "dft", "energy_above_hull_meV_per_atom": 12, "magnetic_order": "antiferromagnetic"}, "notes_on_the_results": {"notes": ["Every transition is moved up by 0.92 eV, which makes the least direct gap 3.86 eV, as in HSE06. The band gap in HSE06 is 3.54 eV, and without phonons nothing is absorbed between the two.", "The transition across r²SCAN+U's least direct gap is forbidden or nearly so: its Kane energy 2|p|²/m is under 0.01 eV. The first transition at that point whose mean Kane energy is 1 eV or more lies 0.67 eV higher.", "Some polarisation reaches 1 per μm at 4.11 eV, and at 4.19 eV all of them do, a spread of 0.09 eV. By axis, it is first reached at 4.17 eV across c and 4.11 eV along c.", "Up to 11 eV, the mean ε₂, smoothed by 0.1 eV, has peaks of 3.8 at 5.4 eV, 3.8 at 7.5 eV and 3.5 at 9.4 eV."]}, "run_times": {"this_property": ["HSE06 single point with band energies (16 atoms, 48 k-points, bands at 4 k-points, spin-polarised): 30 s on 16 vCPUs (AMD EPYC).", "r²SCAN+U single point with independent-particle optics (16 atoms, 7×7×7 k-mesh, 111 bands, k·p interpolation between the k-points, spin-polarised): 2.3 min on 16 vCPUs (Intel Xeon).", "r²SCAN+U single point with independent-particle optics (16 atoms, 7×7×7 k-mesh, 1 k-point for the optics, 33 empty bands, spin-polarised): 59 s on 16 vCPUs (Intel Xeon).", "Together these used 61 vCPU-minutes."]}}